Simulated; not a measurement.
{"formula": "ZnGeN2", "space_group": "I-42d", "property": "refractive index and optical absorption", "method": {"name": "r²SCAN by independent particles, moved to HSE06's gap, without excitons, local fields, phonons or spin–orbit coupling", "program": "dft", "known_error": "In our tests on 54 crystals with direct gaps over 1.2 eV, it missed the refractive index measured below the gap by 3% on average, while Abbe numbers were about a quarter too high, and absorption near the edge was often only half the measured."}, "notes": ["The onsets share the error of HSE06's gap. In our tests on 150 semiconductors to which it gave 1 to 4 eV, HSE06 missed the measured gap by 0.3 eV on average, and was up to about 1 eV too narrow in ionic ones.", "The remaining notes are on the crystal's structure and ground state.", "The gap in r²SCAN is typically 20 to 30% too narrow, by our tests."], "structure": {"cell": {"a": 4.552, "c": 8.742}, "sites": [["Zn", "4a", 0, 0, 0], ["Ge", "4b", 0, 0, 0.5], ["N", "8d", 0.2823, 0.25, 0.125]], "relaxed_in": "r²SCAN", "starting_structure": "a calculated one from the Alexandria database"}, "values": {"refractive_index_at_long_wavelengths": 2.25, "electronic_permittivity": 5.08, "refractive_index_at_589_nm": 2.33, "refractive_index_at_589_nm_by_polarisation": {"across c": 2.33, "along c": 2.34}, "birefringence_at_long_wavelengths": 0.004, "birefringence_at_589_nm": 0.008, "abbe_number": 20, "onset_of_direct_absorption_at_1_per_μm_eV": 3.09, "onset_above_band_gap_eV": 0.08, "onset_of_direct_absorption_at_10_per_μm_eV": 4.14, "direct_absorption_at_589_nm_per_μm": 0, "efficiency_of_an_ideal_solar_cell_0.5_μm_thick_by_direct_absorption_percent": 3.7}, "measured": ["Measured on ZnGeN2 (alloy, P63mc): refractive index 2.35 (film, at 632.8 nm, rutile prism coupling).", "Measured on ZnGeN2 (Pna21): refractive index 2.34 (film, at 632.8 nm, in the basal plane, TM guided mode, assumed to be n_y).", "Measured on ZnGeN2 (Pna21): refractive index 2.46 (film, at 632.8 nm, along c, ellipsometry)."], "ground_state": {"method": "r²SCAN", "program": "dft", "energy_above_hull_meV_per_atom": 6, "magnetic_order": "none"}, "notes_on_the_results": {"notes": ["Every transition is moved up by 0.96 eV, which makes the least direct gap 3.00 eV, as in HSE06. That is also its band gap.", "The transition across r²SCAN's least direct gap, at Γ, is allowed: its Kane energy 2|p|²/m is 3.16 eV, as a mean over polarisations (0.00 across c and 9.5 along c).", "Some polarisation reaches 1 per μm at 3.02 eV, and at 3.18 eV all of them do, a spread of 0.17 eV. By axis, it is first reached at 3.18 eV across c and 3.02 eV along c.", "Up to 10 eV, the mean ε₂, smoothed, has peaks of 6.6 at 7.8 eV and 7.1 at 9.0 eV.", "Sunlight (AM1.5G) offers 1.8 mA/cm² above the band gap of 3.00 eV, of which a film 500 nm thick on a mirror, with no reflection at its front, absorbs 1.5. With only the radiative loss of a perfect absorber with that gap, a film's efficiency would be 3.7%.", "The remaining notes are on the crystal's structure and ground state.", "The crystal lies 6 meV per atom above another structure of this formula, a measured one (COD 1528213) in space group Pna2_1."]}, "run_times": {"this_property": ["HSE06 single point (8 atoms, 5×5×5 k-mesh): 7 s on 16 vCPUs (AMD EPYC).", "r²SCAN single point with independent-particle optics, 2 runs (8 atoms, 200 k-points): 11 s (1 k-point for the optics, 12 empty bands) and 3.3 min (22 empty bands) on 4 vCPUs (Intel Xeon).", "Together these used 16 vCPU-minutes."]}}